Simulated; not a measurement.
{"formula": "Zr2AuZn3", "space_group": "Fmmm", "property": "orbital make-up of the electronic states", "method": {"name": "r²SCAN, with Löwdin's projections of the states", "program": "our DFT code", "known_error": "In our tests on 61 crystals, our DFT code and VASP agreed within 0.05 eV on a centre and 1 point on a share nine times in ten, but another choice of orbitals often changes a share by 10 to 60% of itself, and typically moves a centre by 0.1 eV, or by 0.3 for an early metal's d and 0.7 for a metal's p."}, "notes": ["Our DFT code projects the states on free atoms' orbitals, made orthogonal by Löwdin's method, and our own script averages over energy, so counts and shares are approximate.", "A shell's centre is the mean energy of the middle 80% of its filled states, over all its element's atoms, and its marks are the means around their 10% and 90% points. Its count includes its share of the bonds, so a formally empty shell has one too.", "In our tests against measurement (in arXiv:1505.05245 and arXiv:2007.11150), r²SCAN put the d states of Zn and Cd 1.6 to 3.2 eV too high.", "Energies are from the Fermi level, and states are counted down to −12 eV, or −17 for Zr 4d and Zn 3d. A shell may have gaps between its marks, so its centre is a mean and needn't be a level. Weight in a distant band can pull a mark far out, and the centre too.", "Densities of states are of both spins, and are converged to about 5%, except beside narrow peaks and in dips. Those at the Fermi level are averaged over about 0.1 eV, so beside a steep edge they take in its tail.", "The rest of the states lies in shells that aren't named, such as most elements' outer s, or in no orbital, as between the atoms. Most metals' empty p shells aren't projected on, so their neighbours' counts and shares take in part of that weight.", "These states are calculated without spin–orbit coupling, which would split Au 5d."], "caution": "The crystal's structure or ground state is in some doubt; see the notes after the results.", "values": {"filled_shells": {"Zr 4d": {"electrons_per_atom": 3.5, "centre_eV": -2.03, "lower_mark_eV": -6.0, "upper_mark_eV": -0.3}, "Au 5d": {"electrons_per_atom": 9.6, "centre_eV": -5.24, "lower_mark_eV": -6.6, "upper_mark_eV": -4.1}, "Zn 3d": {"electrons_per_atom": 9.9, "centre_eV": -7.37, "lower_mark_eV": -7.8, "upper_mark_eV": -6.7}}, "states_at_the_fermi_level_per_eV_per_atom": 0.54, "mean_states_per_eV_per_atom_in_ranges_from_the_fermi_level": {"−1.5 to 0 eV": 0.64, "−0.3 to 0 eV": 0.66, "0 to 0.3 eV": 0.52, "0 to 1.5 eV": 0.47}, "shares_at_the_fermi_level_percent": {"Zr 4d": 68, "Au 5d": 3, "Zn 3d": 1, "the rest": 27}, "states_at_the_fermi_level_per_eV_per_atom_of_its_element": {"Zr 4d": 1.09, "Au 5d": 0.1, "Zn 3d": 0.016}}, "structure": {"cell": {"a": 6.181, "b": 8.828, "c": 15.319}, "sites": [["Zr", "8f", 0.25, 0.25, 0.25], ["Zr", "8g", 0.2441, 0, 0], ["Au", "8i", 0, 0, 0.1672], ["Zn", "8i", 0, 0, 0.3372], ["Zn", "16m", 0, 0.2451, 0.4186]], "relaxed_in": "r²SCAN", "starting_structure": "a calculated one from the Alexandria database"}, "ground_state": {"method": "r²SCAN", "program": "our DFT code", "energy_above_hull_meV_per_atom": 37, "magnetic_order": "antiferromagnetic"}, "notes_on_the_results": {"notes": ["Within 1.5 eV of the Fermi level the density of states, per eV and atom and averaged over about 0.1 eV, is highest (0.73) at the upper end of that range. Within 1.5 eV of the Fermi level it is lowest (0.22) at +0.95 eV.", "The remaining notes are on the crystal's structure and ground state.", "DFT often gives a metal weak moments that the real one lacks, so this one's may not be real.", "In its magnetic order, a distortion shifts atoms by up to 0.02 Å, which is averaged out in the structure that is given."]}, "run_times": {"this_property": ["Our DFT code, r²SCAN single point with density of states (24 atoms, 140 k-points, 819-point k-mesh for the density of states, spin-polarised): 12 min on 16 vCPUs (AMD EPYC)."]}}